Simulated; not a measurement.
{"formula": "MgRuRhGe", "space_group": "F-43m", "property": "optical response and colour of a metal", "method": {"name": "r²SCAN", "program": "dft", "known_error": "In our tests on 21 metals, its reflectance near 633 nm missed the measured one by 4 percentage points in the median, but by 19 to 28 in copper, TiN and AuAl₂, and in an earlier test by 38 in VN."}, "notes": ["The spectrum is that of independent particles, without local fields or spin–orbit coupling. The free electrons' damping isn't calculated, but taken as 0.1 eV. The transitions between bands are smeared by 0.1 eV, and their lifetimes, which would smooth peaks and dips, are left out.", "A reflectance is a flat surface's at normal incidence, and the colour is that of its mirror reflection in daylight. They and ε are means over polarisations. The film is free-standing and has that mean ε, and the sunlight is AM1.5G. The sphere is far smaller than the wavelength, and a value for a range is a mean over photon energy.", "The lowest plasmon is taken as the first energy at which ε₁ rises through zero with an ε₂ under 2, or under 5 if that zero is sharp. The strongest peak of energy loss can lie far higher. Over 8 eV ε₁ often grazes zero, so the plasmon can be many eV wide, and another zero could have counted. Its energy hasn't been tested against measurement."], "structure": {"cell": {"a": 6.039}, "sites": [["Mg", "4a", 0, 0, 0], ["Ru", "4c", 0.25, 0.25, 0.25], ["Rh", "4d", 0.75, 0.75, 0.75], ["Ge", "4b", 0.5, 0.5, 0.5]], "relaxed_in": "r²SCAN", "starting_structure": "a calculated one from the Alexandria database"}, "values": {"unscreened_plasma_energy_of_free_electrons_eV": 5.94, "lowest_plasmon_eV": 19.43, "interband_onset_eV": null, "reflectance_percent": {"450 nm": 48, "550 nm": 47, "633 nm": 44, "650 nm": 43}, "permittivity_at_633_nm": {"ε1": 5.8, "ε2": 15}, "interband_ε2": {"0.5 eV": 25, "0.75 eV": 11, "1 eV": 6.6, "1.25 eV": 5.9, "1.5 eV": 7.6, "2 eV": 15, "3 eV": 11, "5 eV": 5.4}, "colour_CIELAB": {"L*": 73, "a*": -2, "b*": 0, "C*": 2}, "sunlight_absorbed_by_an_opaque_piece_percent": 46, "daylight_through_a_10_nm_film_percent": 28, "absorption_of_a_small_sphere_in_water_um2_per_um3": {"400 to 700 nm": 16, "700 to 1350 nm": 10}, "mean_interband_ε2_from_800_to_2500_nm": 9.6}, "ground_state": {"method": "r²SCAN", "program": "dft", "energy_above_hull_meV_per_atom": 16, "magnetic_order": "none"}, "notes_on_the_results": {"notes": ["The mean ε₁ first rises through zero at 1.45 eV, but with an ε₂ of 8.3 that is too damped to count as a plasmon. The lowest zero that is sharp, or has little loss, is the plasmon at 19.43 eV.", "Up to 8 eV, the mean ε₂ of the transitions between bands has local peaks of 16 at 2.2 eV, 9.4 at 5.7 eV and 7.0 at 7.1 eV. It is already over 1 at 0.3 eV, the lowest energy that is looked at, so no onset is given. A clear window, in which it stays under 1 just above the plasmon, is looked for only where the plasmon lies under 5 eV.", "Between 0.5 and 5 eV, a small sphere of it in water absorbs with its most prominent peak at 4.44 eV, where its cross-section for each volume is 56 μm² per μm³ and ε is −0.01 + 6.7i. The sphere's plasmon needs ε₁ near −3.5 and a small ε₂."]}, "run_times": {"this_property": ["r²SCAN single point with independent-particle optics (4 atoms, 10×10×10 k-mesh, 57 bands, k·p interpolation between the k-points): 30 s on 4 vCPUs (AMD EPYC)."]}}